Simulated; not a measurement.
{"formula": "Ba2Lu2O5", "space_group": "P4/mmm", "property": "Seebeck coefficient against doping and temperature", "of": {"carriers": "holes"}, "method": {"name": "Boltzmann equation at a constant relaxation time, on HSE06's bands with spin–orbit coupling", "program": "The DFT code and BoltzTraP2 26.3.1", "known_error": "In our only tests with gaps over 1 eV in r²SCAN, on three oxides and TiCoSb, whose gaps reach 2.2 eV, it fell short of all 14 measured coefficients, typically by a third. Our tests had bands that were fitted to HSE06's levels at fewer k-points. Our checks add no k-points between the lines that a note describes, so a value can occasionally be off by several times what they show, above all where many bands cross near an edge, as in a supercell."}, "notes": ["Each mass is that of one parabolic band with as many holes and the same conductivity or Seebeck coefficient.", "While one sign of carrier conducts, the coefficient depends on how the relaxation time changes with energy, and not on its length. The second set of values has scattering in proportion to the density of states, which in doped crystals missed measurements by more, nearly always falling short, and sometimes had the wrong sign.", "Doping only moves the Fermi level in the static crystal's bands, which is crude at 10²¹ per cm³. Phonon drag and polarons are left out, and whether the crystal can be so doped or so heated isn't calculated.", "The remaining notes are on the crystal's structure and ground state.", "The gap in r²SCAN is typically 20 to 30% too narrow, by our tests."], "caution": "Some of these results are doubtful; see the notes after them.", "structure": {"cell": {"a": 4.307, "c": 8.331}, "sites": [["Ba", "1a", 0, 0, 0], ["Ba", "1b", 0, 0, 0.5], ["Lu", "2h", 0.5, 0.5, 0.2465], ["O", "1c", 0.5, 0.5, 0], ["O", "4i", 0, 0.5, 0.2869]], "relaxed_in": "r²SCAN", "starting_structure": "a calculated one from the Open Quantum Materials Database"}, "values": {"net_doping_per_cm3": [1e+18, 1e+19, 1e+20, 1e+21], "seebeck_coefficient_microvolt_per_K": {"300 K": [619, 421, 232, 131], "600 K": [783, 585, 391, 223], "900 K": [849, 651, 454, 264]}, "seebeck_coefficient_with_scattering_by_density_of_states_microvolt_per_K": {"300 K": [566, 368, 169, 0], "600 K": [665, 467, 271, 104], "900 K": [747, 549, 353, 175]}, "seebeck_coefficient_by_axis_microvolt_per_K": {"a": {"300 K": [619, 421, 232, 130], "600 K": [783, 585, 391, 223], "900 K": [849, 651, 454, 263]}, "c": {"300 K": [null, null, null, null], "600 K": [null, null, null, null], "900 K": [null, null, null, null]}}, "conductivity_over_relaxation_time_1e18_per_ohm_m_s": {"300 K": [0.017, 0.17, 1.7, 12], "600 K": [0.013, 0.13, 1.3, 11], "900 K": [0.011, 0.11, 1.1, 11]}, "conductivity_over_relaxation_time_by_axis_1e18_per_ohm_m_s": {"a": {"300 K": [0.026, 0.26, 2.5, 18], "600 K": [0.019, 0.19, 1.9, 17], "900 K": [0.017, 0.17, 1.6, 16]}, "c": {"300 K": [null, null, null, null], "600 K": [null, null, null, null], "900 K": [null, null, null, null]}}, "fermi_level_below_the_valence_band_top_eV": {"300 K": [-0.12, -0.06, 0.0, 0.1], "600 K": [-0.32, -0.2, -0.08, 0.05], "900 K": [-0.55, -0.37, -0.19, 0.0]}, "conductivity_mass_in_electron_masses": {"300 K": [1.6, 1.7, 1.7, 2.3], "600 K": [2.2, 2.2, 2.2, 2.5], "900 K": [2.5, 2.5, 2.6, 2.6]}, "seebeck_mass_in_electron_masses": {"300 K": [2.6, 2.6, 2.7, 5.0], "600 K": [4.7, 4.7, 4.8, 5.8], "900 K": [5.2, 5.3, 5.3, 5.4]}, "highest_power_factor_over_relaxation_time_1e10_W_per_m_K2_s": {"300 K": 21, "600 K": 57, "900 K": 74}, "doping_at_that_power_factor_per_cm3": {"300 K": 1e+21, "600 K": 1e+21, "900 K": 1e+21}, "seebeck_coefficient_at_that_power_factor_microvolt_per_K": {"300 K": 131, "600 K": 223, "900 K": 264}, "gap_of_these_bands_eV": 3.43}, "ground_state": {"method": "r²SCAN", "program": "dft", "energy_above_hull_meV_per_atom": 68, "magnetic_order": "none"}, "notes_on_the_results": {"notes": ["HSE06's levels were calculated at every k-point. A rough fit to them, from r²SCAN's bands, served only to choose the first of those k-points.", "The bands have a gap of 3.43 eV, against a gap of 2.18 eV in r²SCAN with spin–orbit coupling.", "Within 0.3 eV of their top, the valence bands have maxima at M (one valley), at Z (one valley, 0.07 eV lower), at Γ (one valley, 0.11 eV lower), at A (one valley, 0.11 eV lower) and further off at other points. Valleys with a barrier of under 15 meV between them count as one. Where two bands cross, the interpolation can make the crossing look like a valley.", "The sums count the calculated bands' states within 1.2 eV of the band edges, with BoltzTraP2's limit on the Fermi function's argument (fd._FD_XMAX) set to 60. For the second set, our script finds the mean squared velocity at each energy in bins of 0.005 meV, on up to eight randomly shifted k-meshes.", "BoltzTraP2 interpolated the bands from 314 k-points that symmetry leaves distinct, and misses further points near the edges by about 1 meV. The crystal's lattice planes lie up to 8.3 Å apart, so each k-point near a band edge was put on a line of 12 across the zone, at right angles to those planes. As a check, the sums were repeated with lines of half as many, and with a Fourier series that is smoother from one line to the next, each time with other random shifts. That changes the given tables of Seebeck coefficients and conductivities by 2% or less, with a coefficient's size taken as at least 86 μV/K and at most 500. Any that it changes by over 5%, or doesn't give, is null, as is an axis's coefficient wherever its conductivity is. So is any mass or power factor that rests on one, or itself changes by over 10%, or whose best doping isn't settled.", "The values without an axis are for grains of all orientations side by side. It can conduct under 5% as well along c as it does at best, so the coefficient there is of little use.", "The highest power factor is sought among the dopings of 10¹⁷ to 10²¹ per cm³ that give the coefficient the carriers' own sign, and leave the Fermi level within 0.5 eV of the gap. At 300, 600 and 900 K it is still rising at one of those limits.", "The remaining notes are on the crystal's structure and ground state.", "Another structure of this formula, one built by analogy in space group Pbam, lies 38 meV per atom below the crystal."]}, "run_times": {"this_property": ["r²SCAN+SOC single point with band energies, 3 runs (9 atoms, 64 k-points): from 11 s (bands at 40 k-points) to 19 s (bands at 99 k-points) on 16 vCPUs (AMD EPYC), summing to 42 s.", "r²SCAN+SOC single point with band energies, 2 runs (9 atoms, 64 k-points): 17 s (bands at 3 k-points) and 19 s (bands at 10 k-points) on 4 vCPUs (AMD EPYC).", "Gaussian-process model of a hybrid's correction to the bands, 4 runs: 1 to 2 s each on 4 vCPUs (AMD EPYC), summing to 7 s.", "HSE06+SOC single point with band energies, 3 runs (9 atoms, 32 k-points, light settings): from 48 s (bands at 13 k-points) to 66 s (bands at 18 k-points) on 16 vCPUs (AMD EPYC), summing to 2.8 min.", "HSE06+SOC single point with band energies, 3 runs (9 atoms, 32 k-points, light settings): from 6.2 min (bands at 89 k-points) to 20 min (bands at 164 k-points) on 16 vCPUs (Intel Xeon), summing to 34 min.", "BoltzTraP2, band interpolation and Boltzmann transport, 3 runs (9 atoms, 8 bands): from 20 s (314 irreducible k-points) to 26 s (171 irreducible k-points) on 4 vCPUs (AMD EPYC), summing to 66 s.", "BoltzTraP2, band interpolation and search for valleys (9 atoms, 8 bands, 133 irreducible k-points): 5 s on 4 vCPUs (AMD EPYC).", "Together these used 10 vCPU-hours."]}}